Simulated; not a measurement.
{"formula": "La5Si3O13", "space_group": "P6_3/m", "property": "surface energy and band edges", "of": {"face": "(0 0 0 1)", "termination": "La, with 3 O at 0.56 Å beneath it as cut"}, "method": {"name": "r²SCAN on a slab, with HSE06 for the band edges that are marked so", "program": "dft", "known_error": "Magnets with a gap are untested, and on ten faces of other crystals ionisation energies were on average 0.8 eV too low in r²SCAN and 0.4 eV off in HSE06, and up to 1.7 and 1.1 too low."}, "notes": ["Those differ slightly, which adds to the error of any difference between the runs, and can by itself fail a check.", "The slab was started in the crystal's magnetic order, and no other was tried at the face.", "The cut isn't flat, but goes round some atoms.", "The cut breaks 14.5 La–O (2.47 to 2.50 Å) bonds per nm², for the two new faces together.", "The slab's atoms weren't shaken in DFT, so any distortion that orders the orbitals at the face may have been missed. In our tests with a U on six faces whose ions have a choice of orbitals, shaking lowered two surface energies, by 12 and 23%.", "The slab is bare and stoichiometric. A learned potential (PET-OMat) chose its cut and starting positions, from which r²SCAN relaxed it, with its middle held. A reconstruction may have been missed.", "The remaining notes are on the crystal's structure and ground state.", "r²SCAN can choose the wrong magnetic order, or give one to a crystal that really has none."], "caution": "Some of these results are doubtful; see the notes after them.", "structure": {"cell": {"a": 9.787, "c": 7.215}, "sites": [["La", "4f", "1/3", "2/3", 0.0085], ["La", "6h", 0.0118, 0.2435, 0.25], ["Si", "6h", 0.4, 0.3676, 0.25], ["O", "2a", 0, 0, 0.25], ["O", "6h", 0.1585, 0.6822, 0.25], ["O", "6h", 0.5298, 0.122, 0.25], ["O", "12i", 0.093, 0.344, 0.5693]], "relaxed_in": "r²SCAN", "starting_structure": "a calculated one from the Materials Project", "slab": {"atoms": 126, "thickness_A": 21.6, "surface_cell": {"a": 9.79, "b": 9.79, "gamma": 120.0}}}, "values": {"surface_energy_J_per_m2": 0.74, "ionisation_energy_eV": 2.16, "electron_affinity_eV": 2.01, "ionisation_energy_hse06_eV": 2.21, "electron_affinity_hse06_eV": 1.74, "gap_at_face_eV": 0.15, "tensile_surface_stress_averaged_over_directions_N_per_m": 0.2, "outer_atoms_move_out_from_slab_middle_A": {"La": -0.4}}, "ground_state": {"method": "r²SCAN", "program": "dft", "energy_above_hull_meV_per_atom": 49, "magnetic_order": "antiferromagnetic"}, "notes_on_the_results": {"notes": ["The surface stress isn't converged with thickness: a thinner slab gives 0.6 N/m.", "The remaining notes are on the crystal's structure and ground state.", "In r²SCAN, a gap as narrow as this crystal's is often half the real one, or less."]}, "run_times": {"this_property": ["The learned potential PET-OMat, first guess at the structure, which DFT may not use (42 atoms): 11 s on 4 vCPUs (AMD EPYC).", "The learned potential PET-OMat, screening and relaxations of candidate slabs, 4 runs: from 2.4 min (at most 96 atoms, 1 face) to 27 min (at most 200 atoms, 9 faces) on 16 vCPUs (AMD EPYC), summing to 39 min.", "r²SCAN relaxation in a fixed cell, 2 runs (84 atoms, spin-polarised, cell with vacuum): 15 s (9 k-points, 6 steps) and 23 s (6 k-points, 14 steps) on one H100 GPU.", "r²SCAN relaxation in a fixed cell, 3 runs (84 atoms, spin-polarised, cell with vacuum): from 5.9 min (12 k-points, 10 steps) to 7.8 min (6 k-points, 14 steps) on 16 vCPUs, summing to 21 min.", "r²SCAN single point (84 atoms, 9 k-points, spin-polarised, cell with vacuum): 4.3 min on 16 vCPUs (Intel Xeon).", "r²SCAN single point, 3 runs (84 atoms, cell with vacuum): from 5 s (12 k-points) to 7 s (9 k-points, spin-polarised) on one H100 GPU, summing to 19 s.", "r²SCAN single point, 4 runs (42 atoms): from 37 s (48 k-points) to 4.4 min (48 k-points, spin-polarised) on 4 vCPUs, summing to 11 min.", "r²SCAN relaxation in a fixed cell, 9 runs (spin-polarised, cell with vacuum): from 6.1 min (84 atoms, 12 k-points, 10 steps) to 46 min (126 atoms, 6 k-points, 19 steps) on 16 vCPUs (AMD EPYC), summing to 2.4 h.", "r²SCAN relaxation in a fixed cell, 2 runs (126 atoms, 12 k-points, spin-polarised, cell with vacuum): 13 min (6 steps) and 21 min (9 steps) on 32 vCPUs (AMD EPYC).", "r²SCAN single point, 11 runs: from 36 s (84 atoms, 6 k-points, cell with vacuum) to 5.2 min (42 atoms, 384 k-points, spin-polarised) on 16 vCPUs, summing to 28 min.", "r²SCAN single point, 3 runs (126 atoms, spin-polarised, cell with vacuum): from 11 min (48 k-points) to 14 min (30 k-points) on 32 vCPUs (AMD EPYC), summing to 38 min.", "r²SCAN single point with band energies, 4 runs (spin-polarised): from 27 s (42 atoms, 36 k-points, bands at 1 k-point) to 12 min (126 atoms, 12 k-points, bands at 14 k-points, cell with vacuum) on 16 vCPUs, summing to 19 min.", "r²SCAN single point with band energies, 2 runs (126 atoms, 30 k-points, bands at 14 k-points, spin-polarised, cell with vacuum): 17 to 20 min each on 32 vCPUs (AMD EPYC).", "HSE06 single point with band energies (42 atoms, 3×3×3 k-mesh, bands at 3 k-points, spin-polarised): 2.3 min on 32 vCPUs (AMD EPYC).", "HSE06 single point with band energies, 3 runs (42 atoms, 3×3×3 k-mesh, spin-polarised): from 3.1 min to 5.6 min (both of those: bands at 9 k-points) on 32 vCPUs, summing to 13 min.", "HSE06 single point, 5 runs (84 atoms, cell with vacuum): from 3.8 min (9 k-points) to 19 min (6 k-points, spin-polarised) on 16 vCPUs (AMD EPYC), summing to 47 min.", "r²SCAN relaxation in a fixed cell (126 atoms, 20 k-points, spin-polarised, cell with vacuum, 5 steps): 4.6 h on 16 vCPUs (AMD EPYC).", "Together these used 222 vCPU-hours and 57 s of an H100.", "These runs were for 5 cuts of its faces together."]}}